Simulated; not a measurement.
{"step": "Al(CH2CHCH2)I* → AlI* + CH2CHCH2*", "face": "IrAl(110)", "about": "Part of a network of reactions for the thermal atomic layer deposition of IrAl on itself. The slab was cut from the crystal at rev-vdW-DF2's lattice (a = 3.006 Å), and is 6.5 Å thick, with its lowest 50% of atoms held and Al and Ir outermost. In rev-vdW-DF2 it had the lowest surface energy, by only 1 to 3%, of 8 endings of 5 low-index faces that aren't polar, each in its smallest cell, at chemical potentials midway between those of the film's equilibria with its two neighbouring solids. In rev-vdW-DF2's tests of this slab with Cl, CO and an adatom, a finer k-mesh than the energies' moved an energy of adsorption by up to 0.04 eV (2.2%), a wider cell (where the site was the same) by 0.02 eV (1.0%), and more held layers by 0.08 eV (4.1%), where the percentages are of those energies' mean size.", "method": "Plane-wave PAW DFT in our DFT code. rev-vdW-DF2 made the structures and vibrations, from starts that learned potentials proposed, and r²SCAN+rVV10, optB88-vdW and RPBE are single points on those structures. optB88-vdW is close kin to rev-vdW-DF2, so their agreement shows little, and RPBE has no dispersion, so it binds large fragments too weakly. A star marks what is adsorbed. Each fragment is alone in its cell on a clean face, where a film that grows is crowded and rough. Energies are electronic, with no zero-point energy unless they say so. The slab is Al32Ir32, with its lowest 32 atoms held, in a cell of 1.02 nm² by 25 Å, with a dipole correction. Its k-mesh is 2×2 shifted for structures and 3×3 for energies, which are extrapolated from a Gaussian smearing of 0.2 eV. Each energy had a search for lower electronic states. rev-vdW-DF2's also tested for a magnet, and the other methods have spin only where it found one. Wavenumbers are with the slab held still, so by the reduced mass the stretch of a bond to one of its atoms is too low, by up to about half where that atom is much the lighter. Reactants and products are each at their lowest found, and apart, from runs that aren't among those timed here. Atoms count as bonded within 1.22 times the sum of their covalent radii plus 0.1 Å, and hollows of different stacking aren't told apart.", "search": "The learned potential PET-MAD began 32 scans, and refined the lowest, which it also tried at 24 other places. Another learned potential climbed from 32 copies of the lowest tops. DFT tried 2 of the lowest paths, and a lower one may exist. Moves between sites and conformers are taken to be faster than the step. One calculator jumped between all these structures, which is the likely cause of any warning on its trajectory's energy.", "known_errors": ["Against 15 barriers of small molecules on Ru, Rh, Ir and NiAl, derived from measurements (three are those of functionals that match molecular beams, one of them RPBE), the mean absolute error was 0.41 eV (46% of the mean size) in rev-vdW-DF2, 0.50 (55%) in r²SCAN+rVV10, 0.35 (39%) in optB88-vdW and 0.16 (18%) in RPBE. On average rev-vdW-DF2 put the 7 from the gas 0.56 eV (77%) too low, the 5 splittings on the surface 0.29 eV (31%) too low and the 3 recombinations 0.28 eV (22%) too high. In rev-vdW-DF2, 29 differences between them of over 0.2 eV (0.87 on average) were 58% off, and 86% had the right sign. So rev-vdW-DF2 missed our pass mark (0.2 eV and 25%, with differences under 50% off and 85% right in sign). RPBE met it. Trends between faces are barely tested. No measured case had a halogen, a precursor or a large ligand, or was on Mo or a silicide.", "In all 26 whole reactions that were checked against tabulated enthalpies (of metal halides, carbonyls and RuO₄), all four methods put the way from the gaseous precursor to the film too far uphill, by a mean 1.6 to 1.9 eV a molecule (47% to 57% of the mean size). Their spread doesn't show this error, and how it's shared among the steps is unknown.", "A random 162 steps were searched again on PET-MAD alone, about three times as hard and from another seed. In rev-vdW-DF2 its top was over 0.1 eV lower (about 14% of a typical barrier) in 24, and that much higher in 11. Only 10 of the lower ones were converged saddles that lead to the products, and those were at most 0.5 eV lower.", "As a test of the program alone, VASP made r²SCAN+rVV10 single points on the same structures for 1099 steps of smaller fragments without spin. Its barriers differed from our DFT code's by a mean 0.004 eV (0.6% of their mean size), and by at most 0.03."], "outcome": "The top is a saddle that was converged on DFT's forces, with a negative curvature along its mode. DFT relaxations from its two sides gave the structures before and after it. Those could stop at 0.05 eV/Å, so either may be a shelf and no true minimum.", "top_above_the_reactants_eV": {"rev-vdW-DF2": 0.35, "r²SCAN+rVV10": 0.33, "optB88-vdW": 0.39, "RPBE": 0.4, "range": "0.07 eV, 19% of their mean size (0.06 eV without RPBE)"}, "reaction_energy_eV": {"rev-vdW-DF2": -0.44, "r²SCAN+rVV10": -0.47, "optB88-vdW": -0.38, "RPBE": -0.52, "range": "0.14 eV, 31% of their mean size (0.09 eV without RPBE)", "signs": "agree"}, "rates": {"about": "By transition-state theory, at kT/h over the highest in free energy of the top and the two sides, with no tunnelling, diffusion or count of equivalent paths. Where two fragments meet, a constant is per site, and is to be multiplied by both coverages. The adsorbate's atoms vibrate harmonically on a rigid slab, with imaginary modes and those under 50 cm⁻¹ raised to that, which understates the entropy of what is loosely bound.", "°C": [200, 300, 400], "forward": {"rev-vdW-DF2_zero_point_change_to_the_top_eV": -0.02, "rev-vdW-DF2_prefactor_over_the_top_at_300_°C_per_s": "3.4e+12", "log10_rate_constant_per_s": {"rev-vdW-DF2": [9.0, 9.7, 10.1], "r²SCAN+rVV10": [9.3, 9.9, 10.3], "optB88-vdW": [8.6, 9.3, 9.8], "RPBE": [8.5, 9.2, 9.7], "range": [0.8, 0.7, 0.6], "range_without_RPBE": [0.7, 0.6, 0.5]}}, "backward": {"rev-vdW-DF2_zero_point_change_to_the_top_eV": -0.05, "rev-vdW-DF2_prefactor_over_the_top_at_300_°C_per_s": "2.6e+12", "log10_rate_constant_per_s": {"rev-vdW-DF2": [4.5, 5.9, 6.9], "r²SCAN+rVV10": [4.4, 5.8, 6.8], "optB88-vdW": [4.7, 6.1, 7.1], "RPBE": [3.1, 4.7, 5.9], "range": [1.6, 1.4, 1.2], "range_without_RPBE": [0.3, 0.3, 0.3]}}}, "in_rev-vdW-DF2": {"apart": {"Al(CH2CHCH2)I*": "Al to 2 Al and 2 Ir; C to 1 Ir (×2)", "AlI*": "Al to 2 Al and 2 Ir", "CH2CHCH2*": "C to 1 Ir (×3)"}, "along_the_path": {"before": {"eV_against_the_top_on_the_structures_mesh": -0.35, "parting_Al1–C7_Å": 2.09, "bonded": "Al to 2 Al and 2 Ir; C to 1 Ir (×2)"}, "top": {"eV_against_the_top_on_the_structures_mesh": 0.0, "parting_Al1–C7_Å": 2.98, "bonded": "Al to 2 Al and 2 Ir; C to 1 Ir (×2); C to 1 Al"}, "after": {"eV_against_the_top_on_the_structures_mesh": -0.77, "parting_Al1–C7_Å": 4.17, "bonded": "Al to 2 Al and 2 Ir; C to 1 Ir (×3)"}}, "at_the_top": {"bonds_to_the_slab_Å": {"Al1–Ir(s)": [2.45, 2.45], "Al1–Al(s)": [2.77, 2.86], "C2–Ir(s)": [2.21], "C5–Ir(s)": [2.24], "C7–Al(s)": [2.13]}, "own_bonds_Å": {"C2–C5": 1.43, "C5–C7": 1.49, "Al1–I10": 2.5}, "bader_charge_e": 0.45, "bader_charges_e": {"Al1": 1.83, "C2": -0.14, "C5": -0.1, "C7": -0.54, "I10": -0.7}, "work_function_eV": {"clean": 5.22, "with_it": 4.95}, "d_band_centre_of_the_bonded_atoms_when_clean_eV": -1.69, "largest_move_of_a_slab_atom_Å": 0.15, "wavenumbers_cm-1": "123i 23 30 102 120 158 169 197 299 373 434 450 477 535 798 886 922 960 964 1003 1147 1171 1319 1383 1426 2871 2927 2976 2989 3052", "structure_Å": "Al1 0.00 0.00 1.75; C2 4.96 -1.54 2.01; H3 5.04 -2.59 2.32; H4 5.78 -0.91 2.37; C5 3.65 -0.95 1.96; H6 3.57 0.09 2.28; C7 2.40 -1.74 2.04; H8 1.74 -1.46 2.88; H9 2.60 -2.82 2.16; I10 -0.38 0.28 4.21; Al(s) -1.76 1.30 -0.10; Al(s) 1.76 -1.29 0.06; Ir(s) -0.87 -1.22 -0.18; Ir(s) 0.89 1.22 -0.17; Ir(s) 4.45 -1.20 -0.12"}}, "run_times": ["a search for a fragment's poses with the learned potential PET-MAD (74 atoms): 519 s on 16 vCPUs (AMD EPYC).", "a search for a step's saddles with the learned potential PET-MAD (74 atoms): 747 s on 16 vCPUs (Intel Xeon).", "rev-vdW-DF2 search for a saddle and its ends in our DFT code, with the learned potential PET-MAD choosing the steps (74 atoms): 1,019 s on 16 vCPUs (AMD EPYC).", "rev-vdW-DF2 relaxation of a slab in our DFT code (64 atoms): 18 s on 16 vCPUs (AMD EPYC).", "rev-vdW-DF2 single point on a slab in our DFT code, with a search for lower electronic states, 3 runs (64 to 74 atoms): 13 to 259 s each on 16 vCPUs (AMD EPYC, Intel Xeon).", "r²SCAN+rVV10 single point on a slab in our DFT code, with a search for lower electronic states, 2 runs (64 to 74 atoms): 79 to 403 s each on 16 vCPUs (AMD EPYC, Intel Xeon).", "optB88-vdW single point on a slab in our DFT code, with a search for lower electronic states, 2 runs (64 to 74 atoms): 30 to 51 s each on 16 vCPUs (AMD EPYC).", "RPBE single point on a slab in our DFT code, with a search for lower electronic states, 2 runs (64 to 74 atoms): 19 to 38 s each on 16 vCPUs (AMD EPYC, Intel Xeon).", "searches for saddles and their ends with a learned potential, and not DFT (74 atoms): 24 s on one shared H100.", "rev-vdW-DF2 force constants of an adsorbate by finite differences in our DFT code, 2 runs (74 atoms): 296 to 373 s each on 16 vCPUs (AMD EPYC)."]}